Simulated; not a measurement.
{"formula": "Rb2PuS3", "space_group": "C2/m", "property": "electric field gradients and quadrupole couplings", "method": {"name": "r²SCAN+rVV10", "program": "dft", "known_error": "In our tests on 74 crystals, none a known magnet or with a U, 83 quadrupole couplings lay typically 10% from the measured ones, but small ones can be far off, and in four salts with nearly degenerate d orbitals Fe's Mössbauer splittings were mostly 1.6 to 3 times too large."}, "notes": ["The gradients are for atoms at rest. Vzz is the tensor's principal value of largest size. A coupling is the size of eQVzz/h, for the isotope's tabulated quadrupole moment Q (Stone, IAEA, INDC(NDS)-0833, 2021). A site's number counts its element's sites in the structure's order.", "Spin–orbit coupling is left out, which can move the gradients at and beside Pu. In our tests it moved some heavy elements' by next to nothing, and Bi's in Bi₂Se₃ by over half.", "The gradients are those of the magnetic state, whose order, uneven filling of the orbitals or slight distortion can give a site a gradient or an asymmetry that the structure's symmetry forbids. Where it makes a site's atoms differ, the largest is given. An NQR line leaves out the hyperfine field of that order, which would split it.", "The remaining notes are on the crystal's structure and ground state.", "A partly filled 5f shell has several states in r²SCAN, and a calculation can end in one that is up to 0.1 eV per atom above the lowest, with another gap and another ranking of the magnetic orders.", "r²SCAN puts the filled 5f levels of plutonium too high and the empty ones too low, so the real gap may be much wider than r²SCAN's.", "With spin–orbit coupling a gap in r²SCAN+rVV10 is usually too narrow, so it needn't be nearer the real one than the gap without.", "r²SCAN+rVV10 can choose the wrong magnetic order, or give one to a crystal that really has none."], "caution": "The crystal's structure or ground state is in some doubt; see the notes after the results.", "structure": {"cell": {"a": 7.323, "b": 12.767, "c": 7.966, "beta": 108.41}, "sites": [["Rb", "2a", 0, 0, 0], ["Rb", "2d", 0, 0.5, 0.5], ["Rb", "4g", 0, 0.3499, 0], ["Pu", "4h", 0, 0.1679, 0.5], ["S", "4i", 0.1827, 0, 0.6931], ["S", "8j", 0.2398, 0.1929, 0.2998]], "relaxed_in": "r²SCAN+rVV10", "starting_structure": "a calculated one from the Alexandria database"}, "values": {"sites": {"Rb1": {"Vzz_1e21_V_per_m2": -9.07, "asymmetry": 0.39, "Vzz_axis": "at 16° to its shortest bond (to S)", "isotope": "87Rb", "quadrupole_coupling_size_MHz": 29.3, "highest_NQR_line_MHz": 15.0}, "Rb2": {"Vzz_1e21_V_per_m2": 5.91, "asymmetry": 0.2, "Vzz_axis": "at 67° to its shortest bond (to S)", "isotope": "87Rb", "quadrupole_coupling_size_MHz": 19.1, "highest_NQR_line_MHz": 9.6}, "Rb3": {"Vzz_1e21_V_per_m2": -6.62, "asymmetry": 0.28, "Vzz_axis": "at 39° to its shortest bond (to S)", "isotope": "87Rb", "quadrupole_coupling_size_MHz": 21.4, "highest_NQR_line_MHz": 10.8}, "Pu": {"Vzz_1e21_V_per_m2": null}, "S1": {"Vzz_1e21_V_per_m2": -3.12, "asymmetry": 0.04, "isotope": "33S", "quadrupole_coupling_size_MHz": 5.24, "highest_NQR_line_MHz": 2.62}, "S2": {"Vzz_1e21_V_per_m2": -1.91, "asymmetry": 0.25, "isotope": "33S", "quadrupole_coupling_size_MHz": 3.21, "highest_NQR_line_MHz": 1.62}}}, "ground_state": {"method": "r²SCAN+rVV10", "program": "dft", "energy_above_hull_meV_per_atom": 0, "magnetic_order": "ferromagnetic", "kind_of_order_is_decided_in_this_method": false}, "notes_on_the_results": {"notes": ["In 10²¹ V/m², Vzz comes out as −13.0 (asymmetry 0.54) at Pu. That isn't given as a value, since the f shell may be partly filled, and this calculation can't be relied on for which of its orbitals are filled.", "The remaining notes are on the crystal's structure and ground state.", "The ground state's moments on plutonium are the spins alone, without the orbital moments that spin–orbit coupling brings. The real moments on plutonium, and their order, may be quite different, or they may vanish.", "The magnetic order is undecided, since the lowest states are too close to rank with confidence."]}, "run_times": {"this_property": ["r²SCAN+rVV10 single point with electric field gradients (12 atoms, 120 k-points, spin-polarised): 59 s on 16 vCPUs (AMD EPYC)."]}}